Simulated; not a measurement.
{"formula": "BaCrP2O7", "space_group": "P-1", "property": "electric field gradients and quadrupole couplings", "method": {"name": "r²SCAN+U (U = 1 eV on Cr)", "program": "dft", "known_error": "In our tests on 74 crystals, none a known magnet or with a U, 83 quadrupole couplings lay typically 10% from the measured ones, but small ones can be far off, and in four salts with nearly degenerate d orbitals Fe's Mössbauer splittings were mostly 1.6 to 3 times too large."}, "notes": ["The gradients are for atoms at rest. Vzz is the tensor's principal value of largest size. A coupling is the size of eQVzz/h, for the isotope's tabulated quadrupole moment Q (Stone, IAEA, INDC(NDS)-0833, 2021). A site's number counts its element's sites in the structure's order.", "The gradients are those of the magnetic state, whose order, uneven filling of the orbitals or slight distortion can give a site a gradient or an asymmetry that the structure's symmetry forbids. Where it makes a site's atoms differ, the largest is given. An NQR line leaves out the hyperfine field of that order, which would split it.", "The remaining notes are on the crystal's structure and ground state.", "In our tests on oxides, the gap in r²SCAN with a U missed measured ones by 0.5 eV on average, and was about as often too wide as too narrow.", "r²SCAN+U can choose the wrong magnetic order, or give one to a crystal that really has none."], "caution": "The crystal's structure or ground state is in some doubt; see the notes after the results.", "values": {"sites": {"Ba": {"Vzz_1e21_V_per_m2": -9.05, "asymmetry": 0.61, "isotope": "137Ba", "quadrupole_coupling_size_MHz": 51.7, "highest_NQR_line_MHz": 27.4}, "Cr": {"Vzz_1e21_V_per_m2": -1.63, "asymmetry": 0.48, "isotope": "53Cr", "quadrupole_coupling_size_MHz": 5.92, "highest_NQR_line_MHz": 3.07}, "P1": {"Vzz_1e21_V_per_m2": 6.31, "asymmetry": 0.56}, "P2": {"Vzz_1e21_V_per_m2": 5.42, "asymmetry": 0.36}, "O1": {"Vzz_1e21_V_per_m2": 8.51, "asymmetry": 0.35, "Vzz_axis": "towards a neighbouring P", "isotope": "17O", "quadrupole_coupling_size_MHz": 5.27, "highest_NQR_line_MHz": 1.54}, "O2": {"Vzz_1e21_V_per_m2": 8.49, "asymmetry": 0.44, "Vzz_axis": "towards a neighbouring P", "isotope": "17O", "quadrupole_coupling_size_MHz": 5.26, "highest_NQR_line_MHz": 1.52}, "O3": {"Vzz_1e21_V_per_m2": 8.07, "asymmetry": 0.28, "Vzz_axis": "towards a neighbouring P", "isotope": "17O", "quadrupole_coupling_size_MHz": 5.0, "highest_NQR_line_MHz": 1.48}, "O4": {"Vzz_1e21_V_per_m2": 12.4, "asymmetry": 0.6, "Vzz_axis": "at 27° to its shortest bond (to P)", "isotope": "17O", "quadrupole_coupling_size_MHz": 7.65, "highest_NQR_line_MHz": 2.16}, "O5": {"Vzz_1e21_V_per_m2": 7.74, "asymmetry": 0.09, "Vzz_axis": "towards a neighbouring P", "isotope": "17O", "quadrupole_coupling_size_MHz": 4.79, "highest_NQR_line_MHz": 1.44}, "O6": {"Vzz_1e21_V_per_m2": 9.05, "asymmetry": 0.44, "Vzz_axis": "towards a neighbouring P", "isotope": "17O", "quadrupole_coupling_size_MHz": 5.6, "highest_NQR_line_MHz": 1.62}, "O7": {"Vzz_1e21_V_per_m2": 8.53, "asymmetry": 0.33, "Vzz_axis": "towards a neighbouring P", "isotope": "17O", "quadrupole_coupling_size_MHz": 5.28, "highest_NQR_line_MHz": 1.55}}}, "structure": {"cell": {"a": 5.367, "b": 7.341, "c": 7.6, "alpha": 76.59, "beta": 90.27, "gamma": 86.14}, "sites": [["Ba", "2i", 0.2226, 0.229, 0.4273], ["Cr", "2i", 0.2052, 0.3509, 0.8998], ["P", "2i", 0.2762, 0.8232, 0.9022], ["P", "2i", 0.2865, 0.7352, 0.2897], ["O", "2i", 0.0643, 0.6117, 0.3006], ["O", "2i", 0.0679, 0.6869, 0.907], ["O", "2i", 0.2345, -0.0002, 0.7591], ["O", "2i", 0.2645, 0.8818, 0.0956], ["O", "2i", 0.2749, 0.8469, 0.4333], ["O", "2i", 0.4675, 0.2806, 0.1014], ["O", "2i", 0.4665, 0.3833, 0.7031]], "relaxed_in": "r²SCAN+U (U = 1 eV on Cr)", "starting_structure": "a measured one from the Crystallography Open Database"}, "ground_state": {"method": "r²SCAN+U", "program": "dft", "energy_above_hull_meV_per_atom": 1, "magnetic_order": "antiferromagnetic"}, "notes_on_the_results": {"notes": ["By Löwdin's projections, O4's p orbital along the axis of Vzz holds 1.48 electrons, and the two across it 1.80 each on average; O6's p orbital along the axis of Vzz holds 1.56 electrons, and the two across it 1.78 each on average; O7's p orbital along the axis of Vzz holds 1.56 electrons, and the two across it 1.77 each on average. These counts move charge from anions to cations, so they compare only between sites with like neighbours, and to about 0.03 electron. They can explain a change of tens of percent in a gradient, but no smaller one.", "The remaining notes are on the crystal's structure and ground state.", "The electrons with a U may settle in several states, and this is the lowest that a search found in this cell."]}, "run_times": {"this_property": ["r²SCAN+U single point with electric field gradients (44 atoms, 72 k-points, spin-polarised): 34 s on 16 vCPUs (AMD EPYC).", "r²SCAN+U single point (44 atoms, 72 k-points, spin-polarised): 1.9 min on 16 vCPUs (AMD EPYC).", "Together these used 39 vCPU-minutes."]}}